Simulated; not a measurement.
{"formula": "FrLiMgSe2", "space_group": "I-4m2", "property": "refractive index and optical absorption", "method": {"name": "r²SCAN+rVV10 by independent particles, moved to HSE06's gap, without excitons, local fields, phonons or spin–orbit coupling", "program": "dft", "known_error": "In our tests on 54 crystals with direct gaps over 1.2 eV, it missed the refractive index measured below the gap by 3% on average, while Abbe numbers were about a quarter too high, and absorption near the edge was often only half the measured."}, "notes": ["The onsets share the error of HSE06's gap. In our tests on 150 semiconductors to which it gave 1 to 4 eV, HSE06 missed the measured gap by 0.3 eV on average, and was up to about 1 eV too narrow in ionic ones.", "The remaining notes are on the crystal's structure and ground state.", "Nearly all the compounds of Fr from which the hull is built are copies of like elements' compounds, so a missing competing phase is likelier than usual.", "The gap in r²SCAN+rVV10 is typically 20 to 30% too narrow, by our tests.", "With spin–orbit coupling a gap in r²SCAN+rVV10 is usually too narrow, so it needn't be nearer the real one than the gap without."], "caution": "Some of these results are doubtful; see the notes after them.", "values": {"refractive_index_at_long_wavelengths": 2.08, "electronic_permittivity": 4.31, "refractive_index_at_589_nm": 2.16, "refractive_index_at_589_nm_by_polarisation": {"across c": 2.16, "along c": 2.15}, "birefringence_at_long_wavelengths": 0.012, "birefringence_at_589_nm": 0.013, "abbe_number": 18, "onset_of_direct_absorption_at_1_per_μm_eV": 3.57, "onset_above_band_gap_eV": 0.05, "onset_of_direct_absorption_at_10_per_μm_eV": 4.63, "direct_absorption_at_589_nm_per_μm": 0, "efficiency_of_an_ideal_solar_cell_0.5_μm_thick_by_direct_absorption_percent": 0.9}, "structure": {"cell": {"a": 4.352, "c": 14.761}, "sites": [["Fr", "2a", 0, 0, 0], ["Li", "2c", 0, 0.5, 0.25], ["Mg", "2d", 0, 0.5, 0.75], ["Se", "4e", 0, 0, 0.3447]], "relaxed_in": "r²SCAN+rVV10", "starting_structure": "a guess, made by putting other elements into another crystal's structure, with its cell estimated from like compounds, by learned potentials and a fit to DFT's volumes"}, "ground_state": {"method": "r²SCAN+rVV10", "program": "dft", "energy_above_hull_meV_per_atom": 0, "magnetic_order": "none"}, "notes_on_the_results": {"notes": ["Every transition is moved up by 0.31 eV, which makes the least direct gap 3.54 eV, as in HSE06. That is also its band gap, to within 0.02 eV.", "The transition across r²SCAN+rVV10's least direct gap, at Γ, is allowed: its Kane energy 2|p|²/m is 9.50 eV, as a mean over polarisations (9.1 across c and 10 along c). That is summed over the 3 transitions within about 0.03 eV of the lowest.", "The polarisations' onsets lie close together: their spread, from where one reaches 1 per μm to where all do, is 0.01 eV.", "Up to 11 eV, the mean ε₂, smoothed by 0.1 eV, has peaks of 8.7 at 5.9 eV and 7.0 at 7.6 eV.", "Spin–orbit coupling, which is left out, narrows the least direct gap by 0.18 eV, and may move the onsets by as much."]}, "run_times": {"this_property": ["HSE06 single point with band energies (5 atoms, 75 k-points, bands at 3 k-points): 9 s on 16 vCPUs (AMD EPYC).", "r²SCAN+rVV10 single point with independent-particle optics, 2 runs (5 atoms, 147 k-points): 35 s (1 k-point for the optics, 12 empty bands) and 2.5 min (26 empty bands, k·p interpolation between the k-points) on 4 vCPUs (Intel Xeon).", "Together these used 15 vCPU-minutes."]}}